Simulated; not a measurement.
{"formula": "NaSrCrO4", "space_group": "P2_1/m", "property": "orbital make-up of the electronic states", "method": {"name": "r²SCAN+U (U = 1 eV on Cr), with Löwdin's projections of the states", "program": "our DFT code", "known_error": "In our tests on eleven compounds of Cr to Ni, VASP's U, which acts on other orbitals than our DFT code's, gave the d states 1 to 9 points more of the valence edge, in one made the lowest empty state another band's, and moved the d states' centre up by up to 0.4 eV and the anion's p down by up to 0.6 in the five where those were compared, while another choice of orbitals often changes a share by 10 to 60% of itself."}, "notes": ["Our DFT code projects the states on free atoms' orbitals, made orthogonal by Löwdin's method, and our own script averages over energy, so counts and shares are approximate.", "A shell's centre is the mean energy of the middle 80% of its filled states, over all its element's atoms, and its marks are the means around their 10% and 90% points. Its count includes its share of the bonds, so a formally empty shell has one too.", "What a shell has below the lowest energy that is counted, as in the 2s bands of N, O and F, is left out, so its count can be short.", "Energies are from the valence-band top, and states are counted down to −12 eV. A shell may have gaps between its marks, so its centre is a mean and needn't be a level. Weight in a distant band can pull a mark far out, and the centre too.", "The U lowers the filled states of the shell that it acts on and raises the empty ones, so these figures depend on its size.", "The shares of the highest filled and the lowest empty state are means over any states that are degenerate with them. Those within 0.3 eV can differ, since a flatter band nearby can outweigh that state.", "The rest of the states lies in shells that aren't named, such as most elements' outer s, or in no orbital, as between the atoms. Most metals' empty p shells aren't projected on, so their neighbours' counts and shares take in part of that weight.", "The empty d shell of Sr is projected on for the shares, and not for the counts.", "The d shell of Sr is wide enough to take in part of the neighbours' states, so its weight in the filled states can be too high.", "The remaining notes are on the crystal's structure and ground state.", "r²SCAN+U can choose the wrong magnetic order, or give one to a crystal that really has none."], "caution": "The crystal's structure or ground state is in some doubt; see the notes after the results.", "values": {"filled_shells": {"Cr 3d": {"electrons_per_atom": 4.0, "centre_eV": -4.97, "lower_mark_eV": -5.7, "upper_mark_eV": -1.5}, "O 2p": {"electrons_per_atom": 5.0, "centre_eV": -3.9, "lower_mark_eV": -5.5, "upper_mark_eV": -2.5}}, "shares_within_0.3_eV_of_the_valence_band_top_percent": {"Cr 3d": 48, "O 2p": 45, "Sr 4d": 2, "the rest": 5}, "shares_within_0.3_eV_of_the_conduction_band_bottom_percent": {"Cr 3d": 55, "O 2p": 37, "Sr 4d": 2, "the rest": 5}, "shares_of_the_highest_filled_state_percent": {"O 2p": 48, "Cr 3d": 47, "Sr 4d": 1, "the rest": 3}, "shares_of_the_lowest_empty_state_percent": {"Cr 3d": 56, "O 2p": 34, "Sr 4d": 4, "the rest": 6}, "other_spins_edge_below_the_valence_band_top_eV": 2.14, "other_spins_edge_above_the_conduction_band_bottom_eV": 0.83, "top_and_bottom_have_opposite_spins": false}, "structure": {"cell": {"a": 5.645, "b": 5.76, "c": 6.739, "beta": 109.94}, "sites": [["Na", "2e", 0.1505, 0.25, 0.017], ["Sr", "2e", 0.2691, 0.25, 0.5566], ["Cr", "2e", 0.7253, 0.25, 0.1793], ["O", "2e", 0.5406, 0.25, 0.3315], ["O", "2e", 0.5912, 0.25, 0.9192], ["O", "4f", 0.0643, 0.5222, 0.7453]], "relaxed_in": "r²SCAN+U (U = 1 eV on Cr)", "starting_structure": "a calculated one from the Alexandria database"}, "ground_state": {"method": "r²SCAN+U", "program": "our DFT code", "energy_above_hull_meV_per_atom": 26, "magnetic_order": "ferromagnetic", "kind_of_order_is_decided_in_this_method": false}, "notes_on_the_results": {"notes": ["The remaining notes are on the crystal's structure and ground state.", "The magnetic order is undecided, since the lowest states are too close to rank with confidence.", "The gap depends on the order: in r²SCAN+U and on the same k-points, another state, with opposed spins and no net moment, has a gap that is 0.12 eV wider.", "The electrons with a U may settle in several states, and this is the lowest that a search found in this cell.", "In our tests on oxides of tetravalent or pentavalent Cr, so narrow a gap in r²SCAN with a U was typically a quarter of HSE06's. So it may be several times too narrow, though the only one that we could set against measurement was too wide."]}, "run_times": {"this_property": ["Our DFT code, r²SCAN+U single point with density of states, 2 runs (14 atoms, 150 k-points, 990-point k-mesh for the density of states, spin-polarised): 94 s to 1.9 min each on 16 vCPUs (Intel Xeon).", "Of these, the runs added for the analysis of the shells (methods run: r²SCAN+U) used 25 vCPU-minutes.", "Of these, the runs added for the analysis of the band edges (methods run: r²SCAN+U) used 30 vCPU-minutes.", "A calculation may also rest on runs that weren't added for it."]}}